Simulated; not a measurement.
{"material": "amorphous Al₂O₃", "defect": "In in place of Al", "method": "These results are calculated by density functional theory, in the hybrid HSE06 unless a key names another functional. The film is modelled by 6 periodic cells, with no surface, which were chosen from 8 for a low energy and a wide gap. First the learned potential PET-MAD-S 1.6 quenched them from the melt at about 60 K/ps, with springs to keep hot anions from pairing. r²SCAN then aged each by keeping whichever of over 100 local disturbances lowered it, and r²SCAN+rVV10 relaxed it to zero stress. Plain r²SCAN then relaxed its atoms once more. Each site is a random Al atom of a cell. The film only relaxes about the defect, and isn't melted or annealed with it, so an impurity that was there during growth may be bonded otherwise. Our plane-wave PAW DFT code relaxed each charge at fixed volume and spin, first in r²SCAN (500 eV) from distorted starts and from the neighbouring charges' structures, and then in HSE06 (450 eV) from the best of those, at the k-point (¼, ¼, ¼), with Γ too for the band edges. Spin–orbit coupling and zero-point motion are left out. Charged cells have Kumagai and Oba's correction, and vertical levels that of Gake et al., both in our own code, with the film's dielectric constants from perturbation theory in r²SCAN, at Γ in one to three of its cells.", "known_error": "In our tests, mostly on vacancies, H and main-group guests in oxides and nitrides, a site's thermodynamic level in HSE06 moved by 0.05 eV in VASP at the same structures (root mean square), by 0.2 in a cell four times as large, and by 0.2 with 60% more starts, which moved a mean of six sites by 0.1. Most hardly moved, and a few by 1 eV or more. Those starts moved HSE06's vertical levels by 0.4 eV, and formation energies in both HSE06 and r²SCAN by 0.2, apart from two sites in Si₃N₄. Where we compared them, HSE06's gaps of such cells lay from about 1.5 eV under measured ones (SiO₂ and AlN) to about 1 over (Nb₂O₅), so whether a level near an edge is in a real film's gap isn't settled.", "check_against_measurements": "In HSE06, eleven vertical levels in amorphous oxides were 0.9 eV from measured absorption, photoemission and detrapping energies (root mean square), which misses our bar of 0.6, though an absorption also has the attraction that these leave out. The error in a change was 1.2 eV, against 2.1 for predicting none. HSE06's thermodynamic levels in two silicate glasses failed against redox potentials in melts: under 80% of pairs were in order, and changes were worse than predicting none. A melt compensates each charge and these cells don't, and the errors follow the defect's charge, by about 1 eV for each unit.", "definitions": "A level is the Fermi level at which two relaxed charges are equal in energy, whatever barrier lies between them. A vertical level keeps the atoms of its first charge, and has no attraction between electron and hole. Each method's edges are its own highest filled and lowest empty levels of the same cell with nothing added. They can be tail states, and they and the film's own traps can lie on the miscoordinated atoms that a fast quench leaves. U is the level at which a charge gains an electron less that at which it loses one. It is given only at sites where every carrier is on or beside the defect, and the spin on the In changes in both steps with no bond between anions made or broken, so its mean needn't be the difference of the mean levels. A carrier counts as spread if under about half of it lies in a sphere of 15 atoms' volume. So small a cell can't hold a shallow, hydrogen-like state. A state with no unpaired electron is spin-restricted. Each method has its own state of each charge, which is the lowest that it found, except that one with a spread carrier has to be 0.7 eV lower to count, and one with a carrier trapped elsewhere 0.5 eV. Charges that weren't tried can be lower, as the film itself can trap further carriers. A bond is any contact within 0.45 Å of the covalent radii's sum that no third atom bridges at over 80°. Formation energies have the Fermi level at the method's own valence edge, and exchange atoms with tetragonal In and fcc Al. They leave out what the glass itself gained, where undoing the defect shows a gain. If the In held all the change, its formal valence would be the charge plus 3. An atom's spin or share is that in its Voronoi cell.", "charges_tried": ["+1", "0", "−1", "−2"], "site": "4 of 6", "place_angstrom": [10.12, 2.55, 9.22], "bonds_of_the_Al_that_was_there_in_r2scan": "O at 1.76, O at 1.82, O at 1.85, O at 1.86 Å", "the_host_cells_atoms_by_number_of_bonds_in_r2scan": {"Al": {"4": 21, "5": 19, "6": 4}, "O": {"2": 3, "3": 55, "4": 8}}, "structure_before_relaxing_made_from_the_r2scan_host": {"lattice_angstrom": [[10.424, -0.027, -0.093], [-0.027, 10.313, 0.183], [-0.093, 0.183, 10.787]], "positions_angstrom": {"Al1": [9.85, 7.89, 7.23], "Al2": [8.38, 10.27, 3.46], "Al3": [8.18, 6.14, 5.24], "Al4": [0.93, 5.05, 7.98], "Al5": [5.69, 5.9, 3.45], "Al6": [1.79, 2.8, 6.66], "Al7": [2.08, 7.62, 9.2], "Al8": [0.08, 8.21, 1.06], "Al9": [9.79, 3.28, 1.02], "Al10": [8.71, 2.98, 4.95], "Al11": [8.47, 6.77, 2.45], "Al12": [10.08, 0.54, 0.66], "Al13": [3.24, 4.98, 10.33], "Al14": [7.33, 9.26, 1.21], "Al15": [2.07, 2.69, 1.3], "Al16": [3.7, 8.1, 3.71], "Al17": [0.57, 10.31, 8.27], "Al18": [4.55, 8.71, 7.82], "Al19": [1.11, 3.77, 4.0], "Al20": [7.0, 4.53, 1.14], "Al21": [7.27, 2.22, 7.83], "Al22": [0.56, 6.94, 4.16], "Al23": [3.09, 0.66, 7.78], "Al24": [1.94, 8.87, 6.0], "Al25": [5.42, 0.74, 9.89], "Al26": [2.8, 9.81, 0.2], "Al27": [8.32, 0.25, 6.35], "Al28": [4.83, 7.76, 10.85], "Al29": [5.78, 5.76, 9.36], "Al30": [1.36, 9.85, 2.83], "Al31": [8.49, 5.01, 8.98], "Al32": [4.83, 2.98, 2.82], "Al33": [5.96, 4.3, 5.68], "Al34": [7.58, 2.14, 2.01], "Al35": [8.29, 9.9, 9.42], "Al36": [4.92, 10.07, 2.38], "Al37": [0.58, 5.84, 0.12], "Al38": [6.44, 8.54, 5.09], "Al39": [7.16, 7.53, 7.83], "Al40": [3.32, 6.19, 6.44], "Al41": [2.79, 5.4, 2.52], "Al42": [4.75, 3.17, 8.2], "Al43": [2.83, 1.24, 3.98], "O44": [5.56, 4.17, 3.92], "O45": [1.97, 10.01, 4.57], "O46": [4.52, 1.31, 3.33], "O47": [7.72, 4.46, 5.35], "O48": [6.88, 5.97, 2.14], "O49": [10.33, 3.52, 5.09], "O50": [4.58, 10.24, 8.76], "O51": [5.96, 8.41, 6.79], "O52": [3.22, 9.2, 2.4], "O53": [8.24, 1.85, 3.64], "O54": [3.39, 2.39, 7.51], "O55": [9.81, 0.73, 9.14], "O56": [4.82, 5.53, 5.99], "O57": [9.09, 9.28, 0.43], "O58": [5.7, 8.5, 1.32], "O59": [8.51, 8.28, 8.72], "O60": [3.24, 8.37, 10.4], "O61": [0.69, 3.5, 2.28], "O62": [7.19, 5.14, 10.3], "O63": [3.4, 7.29, 7.88], "O64": [0.7, 7.7, 10.39], "O65": [2.95, 3.34, 10.73], "O66": [8.33, 1.98, 6.3], "O67": [3.35, 9.64, 6.79], "O68": [8.52, 3.22, 8.68], "O69": [0.81, 8.07, 2.81], "O70": [9.85, 5.92, 7.98], "O71": [3.28, 3.71, 2.51], "O72": [7.43, 0.41, 7.87], "O73": [9.67, 6.57, 1.18], "O74": [8.33, 7.39, 6.39], "O75": [7.07, 5.76, 8.03], "O76": [0.75, 3.31, 8.11], "O77": [4.43, 4.73, 8.86], "O78": [4.77, 5.8, 0.14], "O79": [2.07, 4.93, 6.65], "O80": [6.86, 10.19, 10.44], "O81": [9.73, 9.74, 6.96], "O82": [2.08, 0.24, 9.22], "O83": [9.32, 6.28, 3.92], "O84": [8.41, 3.87, 1.92], "O85": [2.13, 5.55, 0.95], "O86": [8.74, 1.76, 0.73], "O87": [8.11, 8.49, 2.66], "O88": [1.13, 9.77, 0.95], "O89": [5.97, 3.09, 6.9], "O90": [7.7, 9.79, 5.05], "O91": [1.84, 5.76, 9.33], "O92": [1.09, 8.53, 7.98], "O93": [2.3, 2.68, 4.87], "O94": [6.9, 0.36, 2.12], "O95": [0.58, 2.12, 0.19], "O96": [2.08, 1.26, 2.37], "O97": [9.89, 4.59, 10.34], "O98": [0.5, 7.74, 5.73], "O99": [5.18, 9.02, 3.98], "O100": [2.96, 7.53, 5.2], "O101": [1.43, 1.04, 6.93], "O102": [5.89, 2.27, 9.2], "O103": [5.72, 7.63, 9.23], "O104": [1.58, 5.5, 3.81], "O105": [10.02, 0.15, 2.51], "O106": [4.37, 0.39, 0.47], "O107": [6.69, 6.85, 4.54], "O108": [6.06, 3.04, 1.57], "O109": [4.11, 6.49, 2.99], "In110": [10.12, 2.55, 9.22]}}, "gap_in_hse06_ev": 5.44, "gap_in_r2scan_ev": 4.34, "levels": [{"charges": "+1/0", "above_valence_edge_in_hse06_ev": 0.69, "below_conduction_edge_in_hse06_ev": 4.75, "above_valence_edge_in_r2scan_ev": -0.11, "notes_on_hse06": ["Here a carrier lies mainly on the film's atoms beyond the defect's first neighbours at charge +1, in a trap that the film has anyway or that the defect made."]}, {"charges": "0/−1", "above_valence_edge_in_hse06_ev": 4.96, "below_conduction_edge_in_hse06_ev": 0.48, "above_valence_edge_in_r2scan_ev": 4.04}, {"charges": "−1/−2", "above_valence_edge_in_hse06_ev": 3.63, "below_conduction_edge_in_hse06_ev": 1.81, "above_valence_edge_in_r2scan_ev": 2.74}, {"charges": "0/−2", "above_valence_edge_in_hse06_ev": 4.29, "below_conduction_edge_in_hse06_ev": 1.14, "above_valence_edge_in_r2scan_ev": 3.39}], "vertical_levels": [{"from_charge": "−1", "to_charge": "0", "above_valence_edge_in_hse06_ev": 2.88, "below_conduction_edge_in_hse06_ev": 2.56}, {"from_charge": "−1", "to_charge": "−2", "above_valence_edge_in_hse06_ev": 5.92, "below_conduction_edge_in_hse06_ev": -0.49, "notes_on_hse06": ["Here it lies within the conduction band."]}, {"from_charge": "−2", "to_charge": "−1", "above_valence_edge_in_hse06_ev": 1.25, "below_conduction_edge_in_hse06_ev": 4.19}], "u_by_charge_in_hse06_ev": {"−1": -1.33}, "states_in_hse06": [{"charge": "+1", "unpaired_electrons": 1, "carriers": "some trapped elsewhere in the film", "lowest_of_the_charges_tried_at_fermi_levels": "below 0.69 eV", "formation_energy_in_r2scan_ev": 4.01, "correction_included_in_hse06_ev": 0.39, "bonds_of_the_added_In": "O at 2.04, O at 2.06, O at 2.08, O at 2.15, O at 2.21 Å", "atoms_with_most_spin": [{"atom": "O68", "spin": 0.9, "from_the_added_atom_angstrom": 3.9, "bonds": "Al at 1.82, Al at 1.85 Å"}], "other_minima": [{"uncorrected_energy_over_this_in_hse06_ev": 0.25, "unpaired_electrons": 1}], "unpaired_electrons_tried_in_either_method": [1], "starts": {"HSE06": 3, "r²SCAN": 10}, "largest_force_ev_per_angstrom": 0.031, "relaxed_positions_of_atoms_that_moved_over_0.15_angstrom": {"Al4": [0.94, 5.17, 7.87], "Al6": [1.17, 2.65, 6.35], "Al9": [9.8, 3.22, 0.85], "Al12": [10.05, 0.5, 0.42], "Al15": [2.05, 2.71, 1.45], "Al26": [2.85, 9.74, 0.43], "Al30": [1.22, 9.93, 2.88], "O49": [10.33, 3.32, 5.08], "O54": [3.31, 2.36, 7.91], "O55": [9.83, 0.47, 9.31], "O68": [8.29, 3.34, 8.57], "O76": [0.65, 3.44, 7.87], "O79": [1.93, 5.27, 6.49], "O82": [2.11, 0.35, 9.34], "O89": [5.86, 3.0, 6.81], "O95": [0.69, 2.05, 0.33], "In110": [12.05, 2.41, 9.25]}}, {"charge": "0", "unpaired_electrons": 0, "lowest_of_the_charges_tried_at_fermi_levels": "above 0.69 eV and below 4.29 eV", "formation_energy_in_r2scan_ev": 3.9, "bonds_of_the_added_In": "O at 1.97, O at 2.06, O at 2.08, O at 2.09, O at 2.35 Å", "other_minima": [{"uncorrected_energy_over_this_in_hse06_ev": 0.22, "unpaired_electrons": 0}], "unpaired_electrons_tried_in_either_method": [0], "starts": {"HSE06": 2, "r²SCAN": 9}, "largest_force_ev_per_angstrom": 0.041, "relaxed_positions_of_atoms_that_moved_over_0.15_angstrom": {"Al4": [0.98, 5.19, 7.86], "O55": [9.82, 0.51, 9.28], "O68": [8.37, 3.34, 8.55], "O76": [0.84, 3.47, 7.87], "O79": [2.05, 5.2, 6.52], "O95": [0.63, 2.04, 0.36]}}, {"charge": "−1", "unpaired_electrons": 1, "carriers": "on or beside the defect", "formation_energy_in_r2scan_ev": 7.94, "correction_included_in_hse06_ev": 0.03, "bonds_of_the_added_In": "O at 2.13, O at 2.16, O at 2.18, O at 2.33, O at 2.48 Å", "atoms_with_most_spin": [{"atom": "In110", "spin": 0.41}, {"atom": "O76", "spin": 0.13, "from_the_added_atom_angstrom": 2.2, "bonds": "Al at 1.72, Al at 1.73, In at 2.16 Å"}, {"atom": "O55", "spin": 0.11, "from_the_added_atom_angstrom": 2.3, "bonds": "Al at 1.78, Al at 1.80, Al at 1.91, In at 2.33 Å"}], "unpaired_electrons_tried_in_either_method": [1], "starts": {"HSE06": 1, "r²SCAN": 17}, "largest_force_ev_per_angstrom": 0.011, "relaxed_positions_of_atoms_that_moved_over_0.15_angstrom": {"Al1": [9.83, 8.05, 7.24], "Al4": [0.91, 5.3, 7.76], "Al6": [1.85, 2.44, 6.54], "Al8": [0.15, 8.14, 1.22], "Al11": [8.63, 6.8, 2.67], "Al17": [0.56, 10.26, 8.49], "Al20": [7.16, 4.58, 1.17], "Al22": [0.85, 7.0, 4.52], "Al23": [3.17, 0.52, 7.89], "Al24": [1.9, 9.28, 5.98], "Al26": [2.85, 9.79, 0.37], "Al33": [5.86, 4.46, 5.74], "Al40": [3.2, 6.51, 6.36], "Al43": [2.91, 1.39, 3.82], "O45": [2.06, 10.24, 4.5], "O48": [7.05, 5.97, 2.23], "O49": [10.2, 3.47, 4.9], "O54": [3.39, 2.22, 7.47], "O55": [9.81, 0.36, 9.48], "O56": [4.57, 5.56, 5.98], "O57": [9.07, 9.07, 0.67], "O64": [0.72, 7.61, 10.54], "O68": [8.36, 3.35, 8.6], "O69": [0.91, 8.1, 2.97], "O73": [9.77, 6.48, 1.38], "O76": [1.07, 3.6, 7.55], "O79": [1.56, 5.94, 6.31], "O81": [9.64, 9.87, 7.19], "O83": [9.49, 6.34, 4.15], "O87": [8.06, 8.47, 2.89], "O92": [0.99, 8.52, 8.19], "O95": [0.63, 2.02, 0.31], "O98": [0.43, 8.25, 5.74], "O100": [2.81, 7.73, 5.05], "O101": [1.49, 0.71, 6.87], "In110": [10.31, 2.58, 8.96]}}, {"charge": "−2", "unpaired_electrons": 0, "carriers": "on or beside the defect", "lowest_of_the_charges_tried_at_fermi_levels": "above 4.29 eV", "formation_energy_in_r2scan_ev": 10.68, "correction_included_in_hse06_ev": 0.37, "bonds_of_the_added_In": "O at 2.19, O at 2.22, O at 2.35, O at 2.38, Al at 2.81, Al at 3.07 Å", "unpaired_electrons_tried_in_either_method": [0, 2], "starts": {"HSE06": 1, "r²SCAN": 30}, "largest_force_ev_per_angstrom": 0.013, "relaxed_positions_of_atoms_that_moved_over_0.15_angstrom": {"Al1": [9.93, 7.98, 6.77], "Al3": [8.58, 6.05, 5.4], "Al4": [0.64, 5.28, 7.74], "Al9": [9.83, 3.14, 1.14], "Al13": [3.08, 5.02, 10.24], "Al31": [8.33, 4.93, 9.18], "Al33": [6.1, 4.44, 5.69], "Al37": [0.33, 5.85, -0.22], "Al38": [6.6, 8.35, 5.15], "Al41": [2.74, 5.42, 2.37], "O47": [7.9, 4.42, 5.41], "O49": [10.5, 3.33, 5.19], "O55": [9.82, 0.61, 9.25], "O59": [8.32, 8.34, 8.84], "O62": [7.01, 5.09, 10.39], "O68": [8.37, 3.27, 8.65], "O69": [0.92, 8.0, 2.7], "O70": [9.75, 5.89, 8.75], "O73": [9.57, 6.61, 1.06], "O74": [8.23, 7.53, 6.35], "O76": [2.08, 4.79, 6.69], "O78": [4.61, 5.85, 0.1], "O79": [-0.2, 6.14, 6.4], "O84": [8.44, 3.78, 2.06], "O85": [1.97, 5.52, 0.82], "O91": [1.77, 5.81, 9.15], "O92": [1.1, 8.5, 7.77], "O93": [2.45, 2.7, 4.8], "O95": [0.65, 2.03, 0.34], "O97": [9.77, 4.44, 10.58], "O98": [0.41, 8.28, 5.32], "O99": [5.28, 8.84, 4.03], "O107": [6.8, 6.65, 4.62], "In110": [10.52, 2.84, 8.98]}}]}